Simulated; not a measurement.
{"property": "migration barrier of a dopant or an impurity", "host": "Pt", "host_structure": "fcc", "guest": "Mg", "defect": "Mg on a site of Pt, paired with a vacancy of Pt", "definition": "The highest point of the lowest path that was found on which the guest can travel without end in at least one direction, counted from the defect's lowest form (a form is a relaxed local minimum). As for diffusion in equilibrium, the path needn't pass through that form, though a guest that starts there has to get out of it first. Only paths on which the vacancy stays within 4.0 Å of the guest's site count, so the path has any way that the vacancy needs round the guest as well as their exchange. It leaves out the energy to form the vacancy.", "method": "Plane-wave PAW DFT in our DFT code, on the host's r²SCAN lattice, with the supercell fixed and all atoms free. Forms were relaxed from many starts and joined by climbing-image elastic bands, in r²SCAN at 420 eV, in 108 sites with 2×2×2 k-points. In all it took 7 relaxations and 8 bands in r²SCAN. r²SCAN's barrier is from single points on the deciding structures, at 520 eV with 4×4×4 k-points. It has no spin polarisation. There is no zero-point, thermal, spin–orbit or added dispersion term.", "known_errors": "r²SCAN missed 10 measured activation energies of solutes in Cu and Al by 0.23 eV on average (at worst 0.56 too low). No other host was checked. The search can miss a lower form or path. A second one, with other random starts and twice the effort, moved 3 of 97 barriers by over 0.1 eV. VASP, on the same structures, came within 0.02 eV of 18 r²SCAN barriers of closed-shell defects in hosts with a gap, on average, and 0.11 at worst.", "migration_barrier_eV": {"r2SCAN": 1.17}, "r2SCAN_barrier_is_for_travel": "in all three dimensions", "highest_hop_in_which_the_guest_moves": {"top_over_the_lowest_form_eV": {"r2SCAN": 0.73}, "top_over_its_own_lower_end_in_r2SCAN_as_relaxed_eV": 0.7}, "diffusion_by_thermal_vacancies": {"about": "The activation energy is the formation energy, less the binding (positive if they attract), plus the migration barrier, all in r²SCAN.", "r2SCAN_vacancy_formation_eV": 0.58, "r2SCAN_binding_of_the_lowest_pair_eV": -0.06, "r2SCAN_activation_energy_eV": 1.81}, "directions": {"about": "These are r²SCAN's as relaxed, and those by extent count from form A. Directions and planes are in the conventional cell, and stand for their equivalents, which together may span more dimensions than one path does. All but the lowest had a lighter search, and so are upper bounds.", "r2SCAN_barriers_by_extent_of_travel_eV": {"in all three dimensions": 1.36}}, "path": {"about": "Structures and energies here are r²SCAN's as relaxed, before the final single points, and energies count from form A. A letter stands for all of a form's copies by symmetry, and a hop may be taken either way. Up to five of the lowest forms are listed, with those on the path. Other atoms than those named may lie well off their sites.", "forms": {"A": {"r2SCAN_energy_eV": 0.0, "is": "Mg on a site of Pt, with a site of Pt empty 3.9 Å from its own. Nearest to the guest are 12 Pt at 2.74 to 2.76 Å."}, "B": {"r2SCAN_energy_eV": 0.04, "is": "Mg on a site of Pt, with a site of Pt empty 2.8 Å from its own. Nearest to the guest are 11 Pt at 2.70 to 2.84 Å."}}, "hops": [{"hop": 1, "between": ["B", "A"], "largest_moves": "Pt by 2.6 Å", "r2SCAN_energies_along_it_eV": [0.04, 0.36, 1.1, 1.36, 1.1, 0.31, 0.0], "is_the_highest": true}, {"hop": 2, "between": ["B", "B"], "largest_moves": "Mg by 2.5 Å", "r2SCAN_energies_along_it_eV": [0.04, 0.21, 0.6, 0.74, 0.58, 0.23, 0.04]}], "a_sequence_of_hops_that_repeats": [1, 2, 1], "at_the_highest_saddle": "Nearest to the guest are 12 Pt at 2.69 to 2.92 Å."}, "r2SCAN_as_relaxed_by_sites_in_the_supercell_eV": {"108": 1.36}, "structures": {"about": "The cells are the host's r²SCAN ones. The atoms are those within 4.5 Å of the guest, in Å from it, as r²SCAN relaxed them. The saddle needn't lie beside the lowest form.", "space_group": "Fm-3m (225)", "conventional_cell_ang": [[3.94, 0.0, 0.0], [0.0, 3.94, 0.0], [0.0, 0.0, 3.94]], "supercell_ang": [[0.0, 0.0, 11.82], [11.82, 0.0, 0.0], [0.0, 11.82, 0.0]], "lowest_form": ["Mg 0.00 0.00 0.00", "Pt -0.02 1.94 1.94", "Pt -0.02 -1.94 1.94", "Pt -0.02 -1.94 -1.94", "Pt -0.02 1.94 -1.94", "Pt -2.00 -1.90 0.00", "Pt -2.00 0.00 1.90", "Pt -2.00 1.90 0.00", "Pt -2.00 0.00 -1.90", "Pt 1.95 0.00 1.95", "Pt 1.95 0.00 -1.95", "Pt 1.95 -1.96 0.00", "Pt 1.95 1.96 0.00", "Pt 0.00 0.00 3.94", "Pt 0.00 -3.94 0.00", "Pt 0.00 0.00 -3.94", "Pt 0.00 3.94 0.00", "Pt 3.95 0.00 0.00"], "highest_saddle": ["Mg 0.00 0.00 0.00", "Pt 1.92 -1.89 0.00", "Pt -0.08 1.83 1.98", "Pt -0.08 1.83 -1.98", "Pt -2.03 1.83 0.00", "Pt 1.80 -0.12 -2.13", "Pt 1.80 -0.12 2.13", "Pt -0.10 -2.04 -1.94", "Pt -0.10 -2.04 1.94", "Pt -2.05 -0.09 -1.95", "Pt -2.05 -0.09 1.95", "Pt -2.04 -2.02 0.00", "Pt 2.78 0.88 0.00", "Pt -0.03 3.72 0.00", "Pt -0.17 -0.11 -3.99", "Pt -0.17 -0.11 3.99", "Pt -0.07 -4.02 0.00", "Pt -4.08 -0.09 0.00"]}, "warnings_in_any_run_including_those_set_aside": {"cutoff_below_recommended": "The cutoff of 420 eV is below the recommended 500 eV."}, "run_times": ["a stretch of the search, which is many r²SCAN relaxations and elastic bands, in our DFT code, 2 runs (107 atoms): 891 to 6,635 s each on 16 vCPUs (AMD EPYC).", "r²SCAN single point, at the higher cutoff and on the finer mesh, in our DFT code, 4 runs (107 atoms): 710 to 731 s each on 16 vCPUs (AMD EPYC).", "r²SCAN relaxation and single point of a cell without the pair, in our DFT code, 3 runs (107 to 108 atoms): 673 to 891 s each on 16 vCPUs (AMD EPYC)."]}